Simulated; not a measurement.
{"formula": "Cd4TeSe3", "space_group": "Pmm2", "property": "Raman spectrum", "method": {"name": "harmonic modes at Γ, from force constants by displacements in r²SCAN+rVV10, and Born charges and Raman tensors by perturbation theory in r²SCAN, with Placzek's formula for a powder's areas at 532 nm and 300 K, off resonance", "program": "The DFT code, with our own scripts for the modes, their symmetries and their areas", "known_error": "In our tests on 40 insulators, half of 110 measured Raman lines were met within 1.4%, and nine in ten within 7%; the line of largest area was the one that is measured strongest in 8 of 10 crystals (whose spectra we took from memory), and no efficiency was set against a measured one."}, "notes": ["Strongest means of largest area. Widths aren't calculated, and a narrow line may stand taller.", "Only a few kinds of bond are examined in naming a mode's motion, so it may also stretch others.", "The values leave out spin–orbit coupling.", "The remaining notes are on the crystal's structure and ground state.", "Without spin–orbit coupling, a narrow gap in r²SCAN+rVV10 of a compound of Sb, Te, Hg or Tl can be too wide as well as too narrow.", "With spin–orbit coupling a gap in r²SCAN+rVV10 is usually too narrow, so it needn't be nearer the real one than the gap without."], "caution": "Some of these results are doubtful; see the notes after them.", "structure": {"cell": {"a": 4.391, "b": 8.786, "c": 6.187}, "sites": [["Cd", "1a", 0, 0, 0], ["Cd", "1b", 0, 0.5, 0.038], ["Cd", "2h", 0.5, 0.2616, 0.5377], ["Te", "1c", 0.5, 0, 0.2792], ["Se", "1d", 0.5, 0.5, 0.278], ["Se", "2g", 0, 0.2585, 0.7789]], "relaxed_in": "r²SCAN+rVV10", "starting_structure": "a calculated one from the Materials Project"}, "values": {"lines_allowed_by_symmetry": 21, "strongest_line_cm-1": 105, "strongest_line_percent_of_area": 27, "strongest_line_efficiency_1e-9_per_cm_per_sr": 180, "total_efficiency_1e-9_per_cm_per_sr": 650, "lines": [{"frequency_cm-1": 33, "symmetry": "B1", "area_percent_of_strongest": null, "kinetic_energy_and_motion": "Cd 58%, Te 32%"}, {"frequency_cm-1": 36, "symmetry": "A2", "area_percent_of_strongest": null, "kinetic_energy_and_motion": "Cd 67%, Se 33%"}, {"frequency_cm-1": 37, "symmetry": "B2", "area_percent_of_strongest": null, "kinetic_energy_and_motion": "Cd 68%, Se 19%"}, {"frequency_cm-1": 39, "symmetry": "B1", "area_percent_of_strongest": null, "kinetic_energy_and_motion": "Cd 71%, Se 29%"}, {"frequency_cm-1": 52, "symmetry": "B2", "area_percent_of_strongest": 23, "kinetic_energy_and_motion": "Cd 73%, Se 24%"}, {"frequency_cm-1": 55, "symmetry": "A1", "area_percent_of_strongest": 9, "kinetic_energy_and_motion": "Cd 70%, Se 15%, Te 15%"}, {"frequency_cm-1": 104, "symmetry": "B2", "area_percent_of_strongest": 3, "kinetic_energy_and_motion": "Cd 69%, Se 19%"}, {"frequency_cm-1": 105, "symmetry": "A1", "area_percent_of_strongest": 100, "kinetic_energy_and_motion": "Cd 74%, Se 21%"}, {"frequency_cm-1": 137, "symmetry": "A1", "area_percent_of_strongest": 82, "kinetic_energy_and_motion": "Cd 97%"}, {"frequency_cm-1": 147, "symmetry": "A1", "area_percent_of_strongest": 3, "kinetic_energy_and_motion": "Te 60%, Cd 37%; stretches Cd–Te"}, {"frequency_cm-1": 148, "symmetry": "B1", "area_percent_of_strongest": 3, "kinetic_energy_and_motion": "Te 50%, Cd 49%; stretches Cd–Te"}, {"frequency_cm-1": 152, "symmetry": "B2", "area_percent_of_strongest": 4, "kinetic_energy_and_motion": "Te 48%, Cd 48%; stretches Cd–Te"}, {"frequency_cm-1": 165, "symmetry": "A1", "area_percent_of_strongest": 18, "kinetic_energy_and_motion": "Se 75%, Cd 24%; stretches Cd–Se"}, {"frequency_cm-1": 168, "symmetry": "B1", "area_percent_of_strongest": 20, "kinetic_energy_and_motion": "Se 60%, Cd 38%; stretches Cd–Se"}, {"frequency_cm-1": 168, "symmetry": "B2", "area_percent_of_strongest": 12, "kinetic_energy_and_motion": "Se 68%, Cd 29%; stretches Cd–Se"}, {"frequency_cm-1": 172, "symmetry": "A2", "area_percent_of_strongest": 2, "kinetic_energy_and_motion": "Se 67%, Cd 33%; stretches Cd–Se"}, {"frequency_cm-1": 177, "symmetry": "A1", "area_percent_of_strongest": 4, "kinetic_energy_and_motion": "Se 80%, Cd 20%; stretches Cd–Se"}, {"frequency_cm-1": 178, "symmetry": "B2", "area_percent_of_strongest": 11, "kinetic_energy_and_motion": "Se 66%, Cd 30%; stretches Cd–Se"}, {"frequency_cm-1": 180, "symmetry": "B1", "area_percent_of_strongest": "<1", "kinetic_energy_and_motion": "Se 71%, Cd 29%; stretches Cd–Se"}, {"frequency_cm-1": 188, "symmetry": "B2", "area_percent_of_strongest": 21, "kinetic_energy_and_motion": "Se 70%, Cd 28%; stretches Cd–Se"}, {"frequency_cm-1": 188, "symmetry": "A1", "area_percent_of_strongest": 55, "kinetic_energy_and_motion": "Se 76%, Cd 23%; stretches Cd–Se"}], "optical_modes_by_where_symmetry_allows_them": {"Raman": "2A2", "Raman and infrared": "7A1 + 5B1 + 7B2"}, "mean_electronic_permittivity": 6.85}, "ground_state": {"method": "r²SCAN+rVV10", "program": "dft", "energy_above_hull_meV_per_atom": 8, "magnetic_order": "none"}, "notes_on_the_results": {"notes": ["Its lines under 50 cm⁻¹ aren't counted among the strongest, in the shares or in the efficiencies. They lie close to the laser's own line, and their areas go nearly as the inverse square of an unsure frequency. As calculated, and in percent of the strongest line above 50 cm⁻¹, those areas are 5 at 33, 13 at 36, 14 at 37 and 2 at 39 cm⁻¹.", "The line at 137 cm⁻¹ is 82% as strong as the strongest, so a small error could make them change places.", "In the vibration at 105 cm⁻¹, with the largest move of an atom taken as 0.1 Å, the first-order changes of length include −0.02 to +0.07 Å for Cd–Se (2.64 to 2.66 Å long) and −0.08 to −0.06 Å for Cd–Te (2.79 to 2.80 Å long).", "For the three strongest lines above 50 cm⁻¹, the sites with at least 15% of the kinetic energy are: Cd3 (47%), Se2 (17%) and Cd1 (16%) in the A1 line at 105 cm⁻¹; Cd3 (53%), Cd2 (26%) and Cd1 (18%) in the A1 line at 137 cm⁻¹; Se2 (71%) in the A1 line at 188 cm⁻¹. An element's sites are numbered in the structure's order.", "With a least direct gap of only 0.83 eV in r²SCAN+rVV10, the Raman strengths are rough, and in our test a gap of 1.2 eV gave ZnO the wrong strongest line. They grow fast as a gap narrows, so any error in the gap shows in them, and a laser of 2.33 eV that is near the real gap, or above it, gives other strengths, by resonance.", "Polar modes are given at their transverse frequencies, with only the Raman area that is scattered within about 15 cm⁻¹ of those. Their longitudinal and oblique waves scatter at other frequencies, up to 201 cm⁻¹, and are left out of the lines, the total and the shares.", "A separate calculation of its harmonic spectrum, by frozen waves, found no imaginary mode at its own wavevectors."]}, "run_times": {"this_property": ["r²SCAN+rVV10 finite-difference Γ-point phonons with their ground state (8 atoms, 96 k-points): 3.7 min on 4 vCPUs (Intel Xeon 6975P-C).", "r²SCAN DFPT permittivity and Born charges with their ground state (8 atoms, 96 k-points, 350-point k-mesh for the density and further k-points of its own for the field's response): 79 s on 16 vCPUs (AMD EPYC).", "r²SCAN DFPT Raman tensors and χ⁽²⁾ with their ground state (8 atoms, 72 k-points, 350-point k-mesh for the density and further k-points of its own for the field's response): 8.4 min on 16 vCPUs (AMD EPYC).", "Together these used 2.8 vCPU-hours."]}}